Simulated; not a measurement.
{"formula": "Pr6Si4S17", "space_group": "P-1", "property": "Bader charges", "method": {"name": "r²SCAN, with Bader's analysis of the density", "program": "our DFT code", "known_error": "In our tests on ten compounds of lanthanides with 4f in the core, our DFT code's charge on the lanthanide was 0.03 to 0.08 e higher than VASP's, and no other element's differed by more."}, "notes": ["Sites are numbered by element in the order of the structure's list, and are given only where an element's atoms differ by 0.05 e or more.", "A Bader charge is not an oxidation state: in a salt it's usually smaller, and in an alloy it also counts how the atoms share the space.", "Our own script averages the atoms' charges, and gives any maximum of the density on a bond between two like atoms of a non-metal or metalloid to those atoms.", "The remaining notes are on the crystal's structure and ground state.", "Pr is calculated as trivalent, with its 4f electrons held in the core, so their moment and levels are left out. Its PAW file is pslibrary's, regenerated with an added f projector that was set by agreement with VASP.", "The gap in r²SCAN is usually too narrow, but the 4f levels that are left out, above all Pr's and Tb's, can really lie inside a wide gap, and make the real one narrower still."], "values": {"mean_charges_e": {"Pr": 2.03, "Si": 2.71, "S": -1.35}, "charges_of_unlike_sites_e": {"S1": -1.36, "S2": -1.39, "S3": -1.35, "S4": -1.25, "S5": -1.36, "S6": -1.36, "S7": -1.38, "S8": -1.36, "S9": -1.37, "S10": -1.36, "S11": -1.35, "S12": -1.36, "S13": -1.36, "S14": -1.35, "S15": -1.37, "S16": -1.36, "S17": -1.33}, "mean_basin_volumes_Å3": {"Pr": 20.1, "Si": 5.4, "S": 29.4}}, "structure": {"cell": {"a": 9.025, "b": 10.056, "c": 14.354, "alpha": 81.99, "beta": 86.97, "gamma": 89.36}, "sites": [["Pr", "2i", 0.0195, 0.2683, 0.4605], ["Pr", "2i", 0.0843, 0.58, 0.1661], ["Pr", "2i", 0.106, 0.8851, 0.8168], ["Pr", "2i", 0.3326, 0.9115, 0.3425], ["Pr", "2i", 0.3696, 0.5655, 0.6753], ["Pr", "2i", 0.4475, 0.2386, 0.0014], ["Si", "2i", 0.2311, 0.9379, 0.0989], ["Si", "2i", 0.2492, 0.9998, 0.584], ["Si", "2i", 0.251, 0.5601, 0.9232], ["Si", "2i", 0.2753, 0.5578, 0.3944], ["S", "2i", 0.0107, 0.8729, 0.1144], ["S", "2i", 0.016, 0.9942, 0.6225], ["S", "2i", 0.0427, 0.6478, 0.9523], ["S", "2i", 0.0679, 0.6439, 0.7215], ["S", "2i", 0.1086, 0.7, 0.3455], ["S", "2i", 0.1852, 0.4808, 0.5315], ["S", "2i", 0.2476, 0.1127, 0.1672], ["S", "2i", 0.257, 0.3862, 0.8521], ["S", "2i", 0.2964, 0.8088, 0.5416], ["S", "2i", 0.3017, 0.4122, 0.3032], ["S", "2i", 0.3075, 0.1328, 0.4621], ["S", "2i", 0.3204, 0.9815, 0.9574], ["S", "2i", 0.3402, 0.5013, 0.0564], ["S", "2i", 0.3543, 0.0301, 0.7061], ["S", "2i", 0.3671, 0.7835, 0.1662], ["S", "2i", 0.3826, 0.7114, 0.8395], ["S", "2i", 0.4816, 0.6529, 0.3977]], "relaxed_in": "r²SCAN", "starting_structure": "a calculated one from the Materials Project"}, "ground_state": {"method": "r²SCAN", "program": "our DFT code", "energy_above_hull_meV_per_atom": 6, "magnetic_order_without_4f_moments": "none"}, "run_times": {"this_property": ["Our DFT code, r²SCAN single point with Bader charges (54 atoms, 32 k-points): 69 s on 16 vCPUs (AMD EPYC)."]}}